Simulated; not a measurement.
{"title": "SiH₂Cl₂(g) → SiHCl₂* + H*, at an atom of a step's edge and the lower terrace's nearest (bare C and bare Si) on otherwise H-covered 4H-SiC(0001) with bilayer steps", "sort": "dissociative adsorption", "process": "epitaxy on 4H-SiC from the vapour, or its doping, pretreatment or contamination", "equation": "SiH₂Cl₂(g) → SiHCl₂* + H*", "surface": "H-covered 4H-SiC(0001) with bilayer steps: the face that ends in Si, with a strip of the top bilayer, four zigzag chains wide, that runs along ⟨11-20⟩ and repeats every eight. The slab is two atomic layers thinner between the strips. The site is at the edge that ends in atoms with one dangling bond each. At the other edge, a top atom of Si is bonded to the lower terrace, and one of C bears two H. The terraces are far narrower than an off-axis wafer's, and only one of the polytype's two sorts of bilayer is on top. Each dangling bond bears H, except at the reacting site. The site is an atom of a step's edge and the lower terrace's nearest (C and Si), which are bare. What it costs to uncover a site isn't counted. In the equation, * marks a group on the surface.", "molecules": ["dichlorosilane"], "series": [{"series": "dissociative adsorption, as the reaction changes (crystal: 4H-SiC; face: (0001) with bilayer steps; cover of the other sites: H; at an atom of a step's edge and the lower terrace's nearest (bare C and bare Si))", "what_changes": "the reaction", "here": "SiH₂Cl₂(g) → SiHCl₂* + H*"}, {"series": "dissociative adsorption, as the site changes (reaction: SiH₂Cl₂(g) → SiHCl₂* + H*; crystal: 4H-SiC; face: (0001) with bilayer steps; cover of the other sites: H)", "what_changes": "the site", "here": "at an atom of a step's edge and the lower terrace's nearest (bare C and bare Si)"}, {"series": "dissociative adsorption, as the face changes (reaction: SiH₂Cl₂(g) → SiHCl₂* + H*; crystal: 4H-SiC; cover of the other sites: H; site: an atom of a step's edge and the lower terrace's nearest)", "what_changes": "the face", "here": "(0001) with bilayer steps, at an atom of a step's edge and the lower terrace's nearest (bare C and bare Si)"}], "method": {"slab": "The slab has 6 atomic layers, and was built at the bulk's r²SCAN+rVV10 lattice constants. Its lowest two layers are held, as is the underside's ending of H. The top's reconstruction and cover were chosen, and weren't tested against others. For this record DFT relaxed all but the 96 held atoms of the slab's 222 (Si₈₀C₈₀H₆₂), in a periodic cell of 12.30 by 21.30 Å at 90° (2.62 nm²) that is 22.5 Å high.", "dft": "Plane-wave PAW DFT in our DFT code, with a cutoff of 510 eV (around which the plane waves fade out), the single k-point (0.25, 0.25), Gaussian smearing of 0.02 eV and a dipole correction. Each gas is one molecule in a box, at the same cutoff. Structures were converged on r²SCAN+rVV10's own forces, to 0.03 eV/Å unless a doubt says otherwise, by our optimiser, in which a learned potential only chooses the next point. Each energy is then a single point with a search for lower electronic states, magnetic ones included. The values in HSE06-D3(BJ), rev-vdW-DF2 and RPBE are such single points on r²SCAN+rVV10's structures, and not those methods' own minima or saddles. RPBE has no dispersion term, so can put a state that dispersion binds, as it does a large adsorbed molecule, far too high.", "search": "Paths were searched with the potential PET-MAD (PET-MAD-S 1.6, learned from r²SCAN without spin), with D3(BJ) added. From 2 choices of reacting atoms it relaxed 284 poses with the bonds half made, tried to climb from 9 of them to saddles, and drove the bonds from 30 other starts, and found 17 paths, repeats included. The choices were of these sorts: SiHCl₂ goes to the C atom and H to the Si atom; SiHCl₂ goes to the Si atom and H to the C atom. DFT puts this surface lowest with opposed spins on its two bare atoms, but the potential knows no spin and searched on the closed shell's structure, so a radical's route could have been missed. 3 of the lowest paths were then tried in DFT. The record gives one that runs downhill from the gas if there is one, and otherwise the lowest, preferring those without side reactions. Each saddle has a negative curvature in DFT, and was followed down on both sides. A lower path, or another reaction altogether, may exist. Any barrier between the gas and the path's start wasn't searched for in DFT.", "zero_point_terms": "They are harmonic, from the vibrations of 15 atoms at and around the reacting bonds, with all the others held. Each is for r²SCAN+rVV10's own states, and needn't suit a method whose value is between others."}, "known_errors": ["This sort of step missed our check against measurements. Against 3 measured activation energies of hydrides' and HCl's sticking on Si(001) and Ge(001), with zero-point terms added and the lowest of our mechanisms for each, r²SCAN+rVV10 was off by 0.33 eV on average (98% of their mean size), and too low in each. On the same structures the error was 0.26 eV (77%) in HSE06-D3(BJ), 0.21 eV (62%) in rev-vdW-DF2, 0.19 eV (57%) in RPBE. An apparent activation energy of sticking is only a rough measure of the saddle's energy from the gas.", "In 94 random steps of this kind, a second search with two to four times the tries found a path more than 0.1 eV lower, or one with no barrier, in 6, where barriers averaged 1.0 eV. Six slower ones hadn't ended, and neither search can find a mechanism that wasn't among its routes.", "On our structures, mostly of non-metals, VASP's single points repeated 133 of r²SCAN+rVV10's barriers to 0.008 eV on average (1% of their mean size), and 159 reaction energies to 0.012 eV (1%). A finer k-mesh moved such values by under 0.01 eV on average (under 1%), and by 0.17 eV at most.", "Energies are electronic ones, extrapolated to no smearing, with no zero-point, thermal or entropy terms and no spin–orbit coupling. They hold for this slab and coverage, and the slab's size wasn't varied for this case."], "doubts": ["Some of these results are doubtful; see the notes after them."], "reacting_bonds": {"site_and_mechanism": "SiHCl₂ goes to the C atom and H to the Si atom", "bonds_to_form": ["Si223–C30", "H226–Si50"], "bonds_to_break": ["Si223–H226"]}, "outcome": "One saddle was found on the path.", "values": [{"quantity": "barrier", "definition": "The energy of the saddle less that of the path's start.", "eV": {"r²SCAN+rVV10": 0.05, "HSE06-D3(BJ)": 0.02, "rev-vdW-DF2": 0.07, "RPBE": 0.16}, "agreement": "The slab's 3 methods with dispersion span 0.05 eV.", "zero_point_term_to_add_eV": {"r²SCAN+rVV10": -0.01}}, {"quantity": "saddle's energy from the gas", "definition": "The energy of the saddle less that of the reactants apart. It's negative where the saddle lies below the gas's level.", "eV": {"r²SCAN+rVV10": -0.33, "HSE06-D3(BJ)": -0.67, "rev-vdW-DF2": -0.46, "RPBE": 0.48}, "agreement": "The slab's 3 methods with dispersion agree on the sign, and span 0.34 eV, or 103% of r²SCAN+rVV10's value. RPBE, without dispersion, has the opposite sign to r²SCAN+rVV10.", "zero_point_term_to_add_eV": {"r²SCAN+rVV10": 0.0}}, {"quantity": "reverse barrier", "definition": "The energy of the saddle less that of the path's end.", "eV": {"r²SCAN+rVV10": 2.93, "HSE06-D3(BJ)": 3.06, "rev-vdW-DF2": 2.78, "RPBE": 2.64}, "agreement": "The slab's 3 methods with dispersion span 0.28 eV, or 10% of r²SCAN+rVV10's value.", "zero_point_term_to_add_eV": {"r²SCAN+rVV10": -0.1}}, {"quantity": "largest rise", "definition": "Each method's own largest rise from one state to a later one, between the reactants and the products, among the states that it calculated. In r²SCAN+rVV10 it's from the path's start to the saddle.", "eV": {"r²SCAN+rVV10": 0.05, "HSE06-D3(BJ)": 0.02, "rev-vdW-DF2": 0.07, "RPBE": 0.48}, "agreement": "The slab's 3 methods with dispersion span 0.05 eV.", "zero_point_term_to_add_eV": {"r²SCAN+rVV10": -0.01}}, {"quantity": "adsorption energy", "definition": "The energy of the path's start less that of the reactants apart. It's negative where the gas binds, before it reacts. Only places near the reacting sites were searched.", "eV": {"r²SCAN+rVV10": -0.38, "HSE06-D3(BJ)": -0.69, "rev-vdW-DF2": -0.54, "RPBE": 0.32}, "agreement": "The slab's 3 methods with dispersion agree on the sign, and span 0.31 eV, or 82% of r²SCAN+rVV10's value. RPBE, without dispersion, has the opposite sign to r²SCAN+rVV10.", "zero_point_term_to_add_eV": {"r²SCAN+rVV10": 0.0}}, {"quantity": "reaction energy", "definition": "The energy of the path's end less that of the reactants apart. It's negative where the step releases energy. The product is the minimum in which this path ends, and may not be the lowest.", "eV": {"r²SCAN+rVV10": -3.26, "HSE06-D3(BJ)": -3.73, "rev-vdW-DF2": -3.24, "RPBE": -2.16}, "agreement": "The slab's 3 methods with dispersion agree on the sign, and span 0.49 eV, or 15% of r²SCAN+rVV10's value. RPBE, without dispersion, has the same sign as r²SCAN+rVV10.", "zero_point_term_to_add_eV": {"r²SCAN+rVV10": 0.1}}], "rate_constants": {"about": "log₁₀ of rates in s⁻¹ over one saddle at one site, by harmonic transition-state theory. Each takes its method's energies, and r²SCAN+rVV10's quantum vibrations of the atoms that the zero-point terms cover, with those under 50 cm⁻¹ raised to that. The spread is that of the methods with dispersion. It isn't the whole error, since tunnelling, other paths, anharmonic motion and the other atoms' entropy are left out. None is given where a barrier is too low for the theory, or from a molecule that the method binds by under 3kT. They haven't been checked against measurements, and aren't rates of growth or etching.", "tables": [{"of": "From the gas over the saddle. It's for a free site and an ideal gas at 1 Torr, and holds while adsorbed molecules mostly desorb again. None is given where they would mostly fill the site.", "rates": [{"celsius": 1100, "log10_per_second": {"r²SCAN+rVV10": 2.2, "HSE06-D3(BJ)": 3.5, "rev-vdW-DF2": 2.7, "RPBE": -0.7}, "spread_in_decades": 1.3}, {"celsius": 1350, "log10_per_second": {"r²SCAN+rVV10": 2.2, "HSE06-D3(BJ)": 3.2, "rev-vdW-DF2": 2.6, "RPBE": -0.3}, "spread_in_decades": 1.0}, {"celsius": 1600, "log10_per_second": {"r²SCAN+rVV10": 2.2, "HSE06-D3(BJ)": 3.1, "rev-vdW-DF2": 2.5, "RPBE": 0.0}, "spread_in_decades": 0.9}]}, {"of": "From the path's start over the saddle. The molecule can desorb instead, so this doesn't rank gases by how readily they react.", "rates": [{"celsius": 1100, "log10_per_second": {"r²SCAN+rVV10": 11.9, "HSE06-D3(BJ)": null, "rev-vdW-DF2": 11.8, "RPBE": null}}, {"celsius": 1350, "log10_per_second": {"r²SCAN+rVV10": null, "HSE06-D3(BJ)": null, "rev-vdW-DF2": 11.9, "RPBE": null}}, {"celsius": 1600, "log10_per_second": {"r²SCAN+rVV10": null, "HSE06-D3(BJ)": null, "rev-vdW-DF2": 11.9, "RPBE": null}}]}, {"of": "Backwards from the path's end over the saddle.", "rates": [{"celsius": 1100, "log10_per_second": {"r²SCAN+rVV10": 3.2, "HSE06-D3(BJ)": 2.8, "rev-vdW-DF2": 3.8, "RPBE": 4.3}, "spread_in_decades": 1.0}, {"celsius": 1350, "log10_per_second": {"r²SCAN+rVV10": 4.9, "HSE06-D3(BJ)": 4.5, "rev-vdW-DF2": 5.3, "RPBE": 5.8}, "spread_in_decades": 0.8}, {"celsius": 1600, "log10_per_second": {"r²SCAN+rVV10": 6.1, "HSE06-D3(BJ)": 5.7, "rev-vdW-DF2": 6.5, "RPBE": 6.9}, "spread_in_decades": 0.8}]}]}, "notes": ["In the potential, 15 of the 17 paths that were found reached the product with no saddle."], "states": {"about": "All of these are r²SCAN+rVV10's, unless a key names another method. An atom's number is its place in the cell, and a bonded neighbour is any atom within about 1.3 times the sum of the covalent radii, which at a saddle can be a mere contact. Energies count from the surface before the step, with any arriving gas far away. An imaginary wavenumber is from DFT's curvature along a direction that the optimiser's model gave, so its size is a lower limit. Stiff vibrations are the harmonic ones above 1300 cm⁻¹, of the atoms around the reacting bonds alone. Bader's charges are left out where their basins were doubtful, and on a slab with covalent bonds between like atoms, where their signs can mislead. Löwdin's are on another scale, and are too positive by the electrons that their orbitals miss, as their mean shows. Atoms' moments are Hirshfeld's. A slab's gap and edges are those of the whole thin slab at its k-points, surface states and underside included, so they aren't the material's own. Those points omit Γ, so they can overstate even the slab's gap, and serve only to compare states. Where a molecule has no bound empty level, its LUMO is a state of its box. The dipole is the whole cell's, and is positive where its positive end is on top.", "in_order": [{"state": "the surface before the step", "is": "a minimum", "stiff_vibrations_per_cm": [2176, 2184], "bonded_neighbours_Å": {"C30": "Si46 1.84, Si14 1.84, Si15 1.85", "Si50": "C82 1.88, C86 1.88, C85 1.88"}, "loewdin_charges_e": {"C30": -0.8, "Si50": 0.83, "mean of all atoms": 0.04}, "moments_muB": {"cell": 0.0, "C30": 0.57, "Si50": -0.55}, "gap_eV": {"r²SCAN+rVV10": 1.09, "HSE06-D3(BJ)": 1.58}, "band_edges_from_the_vacuum_eV": {"r²SCAN+rVV10": {"highest_filled": -5.36, "lowest_empty": -4.27}, "HSE06-D3(BJ)": {"highest_filled": -5.56, "lowest_empty": -3.98}}, "dipole_e_Å": -2.43}, {"state": "the arriving gas", "is": "a molecule of SiH₂Cl₂", "lengths_Å": {"Si223–H226": 1.47}, "stiff_vibrations_per_cm": [2268, 2280], "bonded_neighbours_Å": {"Si223": "H226 1.47, H227 1.47, Cl224 2.04, Cl225 2.04", "H226": "Si223 1.47"}, "loewdin_charges_e": {"Si223": 0.97, "H226": -0.08, "mean of all atoms": 0.07}, "homo_lumo_gap_eV": {"r²SCAN+rVV10": 7.38, "HSE06-D3(BJ)": 8.03}}, {"state": "the path's start", "is": "a minimum", "energy_eV": -0.38, "lengths_Å": {"Si223–C30": 4.05, "H226–Si50": 1.99, "Si223–H226": 1.56}, "stiff_vibrations_per_cm": [1728, 2143, 2151, 2313], "bonded_neighbours_Å": {"C30": "Si46 1.79, Si14 1.81, Si15 1.82", "Si50": "C82 1.81, C86 1.83, C85 1.84", "Si223": "H227 1.46, H226 1.56, Cl225 2.01, Cl224 2.03", "H226": "Si223 1.56"}, "loewdin_charges_e": {"C30": -1.08, "Si50": 1.15, "Si223": 0.99, "H226": -0.16, "mean of all atoms": 0.04}, "gap_eV": {"r²SCAN+rVV10": 0.86, "HSE06-D3(BJ)": 1.38}, "dipole_e_Å": -2.54}, {"state": "the saddle", "is": "a saddle", "energy_eV": -0.33, "lengths_Å": {"Si223–C30": 3.49, "H226–Si50": 1.86, "Si223–H226": 1.58}, "angles_deg": {"H226–Si223–C30": 57, "Si223–H226–Si50": 160}, "imaginary_wavenumber_per_cm": 82, "stiff_vibrations_per_cm": [1686, 2147, 2155, 2302], "bonded_neighbours_Å": {"C30": "Si46 1.80, Si14 1.81, Si15 1.82", "Si50": "C82 1.82, C86 1.83, C85 1.84, H226 1.86", "Si223": "H227 1.47, H226 1.58, Cl225 2.01, Cl224 2.02", "H226": "Si223 1.58, Si50 1.86"}, "loewdin_charges_e": {"C30": -1.09, "Si50": 1.16, "Si223": 1.0, "H226": -0.15, "mean of all atoms": 0.04}, "gap_eV": {"r²SCAN+rVV10": 0.92, "HSE06-D3(BJ)": 1.51}, "dipole_e_Å": -2.55}, {"state": "the path's end", "is": "a minimum", "energy_eV": -3.26, "lengths_Å": {"Si223–C30": 1.9, "H226–Si50": 1.48, "Si223–H226": 2.67}, "stiff_vibrations_per_cm": [2209, 2216, 2231, 2359], "bonded_neighbours_Å": {"C30": "Si223 1.90, Si14 1.91, Si15 1.92, Si46 1.96", "Si50": "H226 1.48, C85 1.87, C82 1.88, C86 1.89", "Si223": "H227 1.46, C30 1.90, Cl225 2.07, Cl224 2.07", "H226": "Si50 1.48"}, "loewdin_charges_e": {"C30": -1.0, "Si50": 0.97, "Si223": 1.02, "H226": -0.12, "mean of all atoms": 0.04}, "gap_eV": {"r²SCAN+rVV10": 3.36, "HSE06-D3(BJ)": 3.98}, "dipole_e_Å": -2.61}]}, "structures": {"about": "Positions in Å of the reacting groups and the atoms that hold them, with the vacuum along +z. The slab is periodic in its plane, so two bonded atoms may be printed a cell apart. The minima and saddles are r²SCAN+rVV10's.", "the path's start": "Si14 3.12 8.84 12.73; Si15 6.08 8.84 12.74; C30 4.60 9.68 12.10; Si46 4.63 9.74 10.31; Si50 3.09 12.40 10.02; C82 3.07 10.63 9.62; C85 1.54 13.32 9.63; C86 4.62 13.32 9.62; Si223 3.14 13.20 13.47; Cl224 1.42 12.57 14.34; Cl225 4.75 12.40 14.34; H226 3.09 12.70 11.99; H227 3.20 14.67 13.50", "the saddle": "Si14 3.11 8.82 12.73; Si15 6.08 8.85 12.75; C30 4.59 9.70 12.12; Si46 4.62 9.74 10.32; Si50 3.09 12.41 10.03; C82 3.07 10.64 9.62; C85 1.54 13.32 9.63; C86 4.62 13.32 9.62; Si223 3.50 12.77 13.38; Cl224 2.10 11.88 14.54; Cl225 5.33 12.56 14.18; H226 3.29 12.31 11.88; H227 3.18 14.20 13.31", "the path's end": "Si14 3.06 8.74 12.78; Si15 6.16 8.74 12.78; C30 4.61 9.74 12.26; Si46 4.61 9.78 10.30; Si50 3.04 12.43 10.19; C82 3.07 10.64 9.62; C85 1.53 13.33 9.58; C86 4.61 13.31 9.62; Si223 4.61 11.29 13.35; Cl224 2.99 11.42 14.62; Cl225 6.23 11.41 14.63; H226 2.90 12.46 11.66; H227 4.62 12.60 12.70"}, "notes_on_the_results": {"doubts": ["Another proposed path, which might be lower, came to nothing in DFT. The path has a hump, at which no saddle was found.", "One of the potential's lowest adsorbed complexes reacted as DFT relaxed it, by this step or another, so there may be a way with no barrier, or a deeper well before the saddle."]}, "run_times": ["relaxations with the learned potential PET-MAD and D3(BJ) (222 atoms): 46 s on 8 vCPUs (AMD EPYC).", "r²SCAN+rVV10 relaxation in our DFT code, with the learned potential PET-MAD choosing the steps, 9 runs (222 to 227 atoms): 60 to 800 s each on 16 vCPUs (AMD EPYC).", "r²SCAN+rVV10 single point in our DFT code, with a search for lower electronic states, 12 runs (222 to 227 atoms): 210 to 400 s each on 16 vCPUs (AMD EPYC, Intel Xeon).", "search for the step's paths with the learned potential PET-MAD and D3(BJ), 2 runs (227 atoms): 3,705 to 8,350 s each on 16 vCPUs (AMD EPYC, Intel Xeon).", "r²SCAN+rVV10 relaxation of a molecule in our DFT code, with the learned potential PET-MAD choosing the steps (5 atoms): 17 s on 8 vCPUs (AMD EPYC).", "r²SCAN+rVV10 single point of a molecule in our DFT code, with a search for lower electronic states (5 atoms): 21 s on 8 vCPUs (AMD EPYC).", "r²SCAN+rVV10 search for saddles and their ends in our DFT code, with the learned potential PET-MAD choosing the steps, 2 runs (227 atoms): 6,747 to 17,840 s each on 16 vCPUs (AMD EPYC).", "search for the lowest product with the learned potential PET-MAD and D3(BJ) (227 atoms): 1,081 s on 16 vCPUs (AMD EPYC).", "rev-vdW-DF2 single point of a molecule in our DFT code, with a search for lower electronic states (5 atoms): 11 s on 8 vCPUs (AMD EPYC).", "RPBE single point of a molecule in our DFT code, with a search for lower electronic states (5 atoms): 7 s on 8 vCPUs (AMD EPYC).", "HSE06-D3(BJ) single point of a molecule in our DFT code, with a search for lower electronic states (5 atoms): 16 s on 8 vCPUs (AMD EPYC).", "rev-vdW-DF2 single point in our DFT code, with a search for lower electronic states, 3 runs (222 to 227 atoms): 149 to 191 s each on 16 vCPUs (AMD EPYC).", "RPBE single point in our DFT code, with a search for lower electronic states, 3 runs (222 to 227 atoms): 106 to 183 s each on 16 vCPUs (AMD EPYC).", "HSE06-D3(BJ) single point in our DFT code, with a search for lower electronic states, 3 runs (222 to 227 atoms): 25 to 29 s each on one H200.", "r²SCAN+rVV10 force constants by finite differences in our DFT code, 6 runs (222 to 227 atoms): 1,525 to 4,055 s each on 16 vCPUs (AMD EPYC, Intel Xeon).", "r²SCAN+rVV10 force constants by finite differences in our DFT code (5 atoms): 58 s on 8 vCPUs (AMD EPYC).", "rev-vdW-DF2 single points on 3 structures in our DFT code, with a search for lower electronic states (227 atoms): 406 s on 16 vCPUs (AMD EPYC).", "RPBE single points on 3 structures in our DFT code, with a search for lower electronic states (227 atoms): 335 s on 16 vCPUs (AMD EPYC).", "HSE06-D3(BJ) single points on 3 structures in our DFT code, with a search for lower electronic states (227 atoms): 67 s on one H200."]}